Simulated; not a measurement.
{"material": "TaRu on ZnS(001)", "family": "metallic compounds on III–V and II–VI semiconductors", "design": {"semiconductor": "ZnS", "face": "(001)", "contact": "TaRu"}, "name": "TaRu on ZnS(001)", "semiconductor": "ZnS", "semiconductor_face": "(001)", "contact": "TaRu", "contact_structure": "relaxed from COD 1523017", "contact_space_group": "P4/mmm", "spin": "none, so any magnetic order is left out", "terminating_element": null, "segregated_element": null, "method": "Periodic cells of alternating semiconductor and contact, each with two interfaces and its own orientation of the contact, which takes the strain. The learned potential PET-MAD chose each cell's endings and arrangement. Our DFT code then relaxed all but the semiconductor's middle in r²SCAN (PAW, 480 eV). That build's own runs of the bulk crystals set its energies and levels against tables of the crystals' lattices, energies of formation and HSE06 band edges. Those tables and the comparison with measurements were made beforehand, with older builds of our DFT code. A barrier joins r²SCAN's Fermi level to the bulk's HSE06 band edges through the electrostatic potential in that middle, with spin–orbit coupling in the valence edge. It and the interface energy are means of the cell's two interfaces. The interface energy is against the bulk semiconductor and the strained contact, whose strain energy is the learned potential's, at the chemical potentials given, which are in the middle of any range that is left free, and against the pure element for any added atoms. That with no reservoir has each cell at the potentials that favour it least, of those that the two crystals allow. A relaxation has settled once its forces are under 0.12 eV/Å and the next step promises under 0.03 eV, or once they are under 0.35 eV/Å and two steps have gained under 0.03 eV.", "check_against_measurements": {"summary": "This method failed its comparison with measurements on such contacts. Against 47 published barriers of cleanly laid contacts on III–V crystals, nearly all pure metals and two on an antimony-covered face, it was 0.30 eV off (root mean square), and 0.19 eV too low on average. The difference between two contacts on one crystal was 0.22 eV off, which is worse than the 0.17 eV of predicting none, though the difference between two semiconductors under one metal did beat that. These compounds, the ordered alloys and interface energies are unchecked. So these values are this method's, and aren't known to be a real contact's.", "properties": {}}, "notes": ["every interface is clean and at 0 K; the search lets the outer 3 to 4 Å of each crystal mix, which for a reactive metal can take up most or all of the contact, as that may be only 11 Å thick", "the search is short and can miss the lowest arrangement, and the barriers have no image lowering or band bending", "the k-mesh is shifted to leave out the zone's centre, so states at a band's very edge aren't sampled; a negative barrier means that the Fermi level lies in the band, and its size is rough", "VASP supplied the band edges' small steps from the k-mesh to the true extrema, and the spin–orbit shift", "the comparison with measurements above has no II–VI crystal; in a separate one, electron barriers on ZnS, ZnTe and CdTe were nearly 0.4 eV too low"], "caution": "Some of these results are doubtful; see the notes after them.", "electron_barrier_eV": 1.03, "hole_barrier_eV": 2.33, "hse06_band_gap_eV": 3.36, "interface_energy_J_per_m2": 0.61, "interface_energy_with_no_reservoir_J_per_m2": 1.45, "values_are": "means over the cells", "cells_without_a_result": 0, "barrier_standard_error_eV": null, "barrier_standard_error_is": null, "chemical_potentials_against_the_elements_eV": {"Zn": -0.98, "S": -0.98, "Ta": -0.35, "Ru": -0.35}, "cells": [{"contact_face": "(001)", "contact_strains_percent": [-1.1, -1.1], "area_angstrom2": 72.6, "formula": "Ru32S47Ta39Zn40", "electron_barrier_eV": 0.94, "hole_barrier_eV": 2.42, "interface_energy_J_per_m2": 0.58, "rough_electron_barriers_at_the_semiconductors_upper_and_lower_faces_from_the_field_in_its_middle_eV": null, "k_mesh": [4, 4, 1], "largest_force_eV_per_angstrom": 0.135, "relaxation_settled": true, "thickest_mixed_layer_angstrom": 0.6, "contact_atoms": 71, "contact_atoms_over_3.6_angstrom_from_the_semiconductors": 46, "structure_from_the_learned_potential": {"lattice_angstrom": [[3.81, 7.62, 0.0], [-7.62, 3.81, 0.0], [-3.585, 0.538, 39.62]], "species": ["Ru", "Ru", "Ru", "Ru", "Ru", "Ru", "Ru", "Ru", "Ta", "Ta", "Ta", "Ta", "Ta", "Ta", "Ta", "Ta", "S", "S", "S", "S", "S", "S", "Zn", "Zn", "Zn", "Zn", "Zn", "S", "S", "S", "S", "S", "Zn", "Zn", "Zn", "Zn", "Zn", "S", "S", "S", "S", "S", "Zn", "Zn", "Zn", "Zn", "Zn", "S", "S", "S", "S", "S", "Zn", "Zn", "Zn", "Zn", "Zn", "S", "S", "S", "S", "S", "Zn", "Zn", "Zn", "Zn", "Zn", "S", "S", "S", "S", "S", "Zn", "Zn", "Zn", "Zn", "Zn", "S", "S", "S", "S", "S", "Zn", "Zn", "Zn", "Zn", "Zn", "S", "S", "S", "S", "S", "Zn", "Zn", "Zn", "Zn", "S", "S", "S", "S", "S", "S", "Ta", "Ta", "Ta", "Ta", "Ta", "Ta", "Ta", "Zn", "Ru", "Ru", "Ru", "Ru", "Ru", "Ru", "Ru", "Ru", "Ta", "Ta", "Ta", "Ta", "Ta", "Ta", "Ta", "Ta", "Ru", "Ru", "Ru", "Ru", "Ru", "Ru", "Ru", "Ru", "Ta", "Ta", "Ta", "Ta", "Ta", "Ta", "Ta", "Ta", "Ru", "Ru", "Ru", "Ru", "Ru", "Ru", "Ru", "Ru", "Ta", "Ta", "Ta", "Ta", "Ta", "Ta", "Ta", "Ta"], "cartesian_positions_angstrom": [[-4.909, 2.806, -13.85], [-2.97, 6.616, -14.12], [-5.826, 5.652, -14.119], [-1.037, 0.878, -13.944], [0.858, 4.712, -14.104], [-3.92, 9.471, -14.093], [-0.1, 7.579, -13.776], [-2.023, 3.736, -13.788], [-2.94, 1.824, -12.365], [-1.027, 5.655, -12.425], [-4.088, 4.779, -12.271], [0.123, 2.798, -12.222], [-2.223, 8.565, -12.277], [1.954, 6.443, -12.186], [-4.756, 7.499, -12.14], [-6.936, 3.828, -12.109], [-1.231, 1.128, -10.716], [-4.06, 2.57, -10.24], [-2.704, 6.391, -10.756], [-5.797, 5.637, -10.629], [0.297, 5.056, -10.38], [-3.824, 9.504, -10.436], [-1.585, 5.71, -8.836], [1.953, 5.691, -8.82], [-1.972, 9.564, -8.825], [-2.251, 1.922, -8.782], [-5.732, 5.705, -8.399], [-1.885, 3.828, -7.484], [-1.844, 7.643, -7.494], [1.837, 7.594, -7.468], [1.958, 3.872, -7.352], [-5.769, 3.741, -7.324], [-0.012, 7.617, -6.03], [-3.778, 3.808, -6.036], [-3.712, 7.621, -6.033], [-0.096, -0.003, -6.021], [-0.015, 3.814, -6.03], [0.0, 9.525, -4.714], [-3.81, 5.715, -4.714], [-3.81, 9.525, -4.714], [0.0, 1.905, -4.714], [0.0, 5.715, -4.714], [1.905, 5.715, -3.368], [-1.905, 1.905, -3.368], [-1.905, 5.715, -3.368], [-1.905, 9.525, -3.368], [-5.715, 5.715, -3.368], [1.905, 7.62, -2.021], [-1.905, 3.81, -2.021], [-1.905, 7.62, -2.021], [-5.715, 3.81, -2.021], [-5.715, 7.62, -2.021], [-3.81, 7.62, -0.674], [0.0, 0.0, -0.674], [0.0, 3.81, -0.674], [0.0, 7.62, -0.674], [-3.81, 3.81, -0.674], [-3.81, 9.525, 0.674], [0.0, 1.905, 0.674], [0.0, 5.715, 0.674], [0.0, 9.525, 0.674], [-3.81, 5.715, 0.674], [-1.905, 5.715, 2.021], [-1.905, 9.525, 2.021], [-5.715, 5.715, 2.021], [1.905, 5.715, 2.021], [-1.905, 1.905, 2.021], [-1.905, 7.62, 3.368], [-5.715, 3.81, 3.368], [-5.715, 7.62, 3.368], [1.905, 7.62, 3.368], [-1.905, 3.81, 3.368], [0.0, 3.81, 4.714], [0.0, 7.62, 4.714], [-3.81, 3.81, 4.714], [-3.81, 7.62, 4.714], [0.0, 0.0, 4.714], [-0.033, 5.704, 6.042], [-0.029, 9.547, 6.091], [-3.783, 5.692, 6.086], [-3.788, 9.534, 6.042], [0.003, 1.908, 6.045], [1.895, 5.702, 7.302], [-1.894, 2.028, 7.401], [-5.72, 5.564, 7.406], [-1.94, 9.658, 7.483], [-1.879, 5.617, 7.48], [1.792, 7.631, 8.606], [-5.533, 7.582, 8.628], [-1.913, 7.638, 8.739], [-1.876, 3.795, 8.92], [-5.78, 3.84, 8.93], [0.159, 3.627, 9.782], [-0.018, 7.948, 9.976], [3.643, 7.47, 9.97], [-3.737, 7.48, 10.117], [-4.118, 9.396, 11.429], [-1.26, 1.334, 11.532], [0.11, 6.385, 11.728], [-3.203, 5.65, 11.73], [-0.644, 9.683, 11.693], [1.205, 3.193, 11.901], [0.92, 8.184, 13.302], [1.728, 5.271, 13.356], [-3.463, 3.506, 13.414], [-1.673, 6.78, 13.477], [-2.627, 9.856, 13.349], [-4.713, 6.275, 13.528], [-0.048, 1.684, 13.538], [-0.832, 4.292, 14.018], [-5.603, 4.261, 14.817], [2.967, 7.147, 14.87], [-3.672, 8.124, 14.918], [-1.84, 2.373, 15.328], [-0.855, 9.03, 15.069], [0.131, 6.238, 15.38], [-2.786, 5.283, 15.422], [1.103, 3.351, 15.431], [-3.955, 3.282, 16.927], [1.082, 8.104, 16.907], [0.188, 1.19, 16.907], [-2.763, 10.023, 16.925], [-1.889, 7.382, 16.948], [-0.842, 4.296, 16.966], [2.263, 5.34, 16.903], [-4.667, 6.204, 16.956], [-2.752, 5.246, 18.485], [-1.804, 2.386, 18.437], [1.056, 3.348, 18.48], [-5.605, 4.309, 18.853], [-0.834, 9.056, 18.857], [0.113, 6.21, 18.453], [2.957, 7.16, 18.858], [-3.712, 8.098, 18.861], [-3.442, 3.425, 20.403], [1.062, 8.11, 20.396], [0.014, 1.695, 20.401], [-2.746, 10.011, 20.39], [-1.704, 6.897, 20.405], [-0.844, 4.294, 20.424], [1.752, 5.173, 20.402], [-4.658, 6.202, 20.402], [-2.744, 5.246, 22.387], [-1.797, 2.388, 22.397], [1.06, 3.344, 22.388], [-5.601, 4.305, 21.926], [-0.83, 9.052, 21.936], [0.11, 6.202, 22.398], [2.953, 7.159, 21.931], [-3.707, 8.095, 21.927], [-3.935, 3.288, 23.867], [1.078, 8.096, 23.881], [0.205, 1.204, 23.874], [-2.758, 10.016, 23.81], [-1.893, 7.376, 23.86], [-0.843, 4.296, 23.934], [2.258, 5.314, 23.871], [-4.65, 6.199, 23.881]]}, "structure_relaxed_in_r2scan": {"lattice_angstrom": [[3.81, 7.62, 0.0], [-7.62, 3.81, 0.0], [-3.474, 0.563, 39.439]], "species": ["Ru", "Ru", "Ru", "Ru", "Ru", "Ru", "Ru", "Ru", "Ta", "Ta", "Ta", "Ta", "Ta", "Ta", "Ta", "Ta", "S", "S", "S", "S", "S", "S", "Zn", "Zn", "Zn", "Zn", "Zn", "S", "S", "S", "S", "S", "Zn", "Zn", "Zn", "Zn", "Zn", "S", "S", "S", "S", "S", "Zn", "Zn", "Zn", "Zn", "Zn", "S", "S", "S", "S", "S", "Zn", "Zn", "Zn", "Zn", "Zn", "S", "S", "S", "S", "S", "Zn", "Zn", "Zn", "Zn", "Zn", "S", "S", "S", "S", "S", "Zn", "Zn", "Zn", "Zn", "Zn", "S", "S", "S", "S", "S", "Zn", "Zn", "Zn", "Zn", "Zn", "S", "S", "S", "S", "S", "Zn", "Zn", "Zn", "Zn", "S", "S", "S", "S", "S", "S", "Ta", "Ta", "Ta", "Ta", "Ta", "Ta", "Ta", "Zn", "Ru", "Ru", "Ru", "Ru", "Ru", "Ru", "Ru", "Ru", "Ta", "Ta", "Ta", "Ta", "Ta", "Ta", "Ta", "Ta", "Ru", "Ru", "Ru", "Ru", "Ru", "Ru", "Ru", "Ru", "Ta", "Ta", "Ta", "Ta", "Ta", "Ta", "Ta", "Ta", "Ru", "Ru", "Ru", "Ru", "Ru", "Ru", "Ru", "Ru", "Ta", "Ta", "Ta", "Ta", "Ta", "Ta", "Ta", "Ta"], "cartesian_positions_angstrom": [[-4.958, 2.78, -13.774], [-3.04, 6.589, -14.043], [-5.877, 5.639, -14.013], [-1.096, 0.85, -14.024], [0.824, 4.672, -13.99], [-3.988, 9.438, -13.996], [-0.178, 7.546, -13.735], [-2.08, 3.731, -13.727], [-2.972, 1.791, -12.361], [-1.099, 5.64, -12.397], [-4.141, 4.744, -12.26], [0.03, 2.777, -12.253], [-2.261, 8.569, -12.269], [1.846, 6.432, -12.156], [-4.83, 7.5, -12.117], [-7.017, 3.807, -12.121], [-1.269, 1.032, -10.737], [-4.038, 2.518, -10.187], [-2.802, 6.418, -10.74], [-5.875, 5.628, -10.663], [0.232, 5.083, -10.319], [-3.827, 9.511, -10.441], [-1.627, 5.72, -8.844], [1.965, 5.704, -8.834], [-2.005, 9.56, -8.833], [-2.234, 1.9, -8.781], [-5.751, 5.699, -8.447], [-1.885, 3.823, -7.475], [-1.86, 7.644, -7.48], [1.852, 7.585, -7.443], [1.955, 3.86, -7.364], [-5.766, 3.754, -7.326], [-0.013, 7.618, -6.043], [-3.774, 3.809, -6.049], [-3.727, 7.617, -6.042], [-0.085, 0.0, -6.025], [-0.016, 3.815, -6.046], [0.0, 9.525, -4.714], [-3.81, 5.715, -4.714], [-3.81, 9.525, -4.714], [0.0, 1.905, -4.714], [0.0, 5.715, -4.714], [1.905, 5.715, -3.368], [-1.905, 1.905, -3.368], [-1.905, 5.715, -3.368], [-1.905, 9.525, -3.368], [-5.715, 5.715, -3.368], [1.905, 7.62, -2.021], [-1.905, 3.81, -2.021], [-1.905, 7.62, -2.021], [-5.715, 3.81, -2.021], [-5.715, 7.62, -2.021], [-3.81, 7.62, -0.674], [0.0, 0.0, -0.674], [0.0, 3.81, -0.674], [0.0, 7.62, -0.674], [-3.81, 3.81, -0.674], [-3.81, 9.525, 0.674], [0.0, 1.905, 0.674], [0.0, 5.715, 0.674], [0.0, 9.525, 0.674], [-3.81, 5.715, 0.674], [-1.905, 5.715, 2.021], [-1.905, 9.525, 2.021], [-5.715, 5.715, 2.021], [1.905, 5.715, 2.021], [-1.905, 1.905, 2.021], [-1.905, 7.62, 3.368], [-5.715, 3.81, 3.368], [-5.715, 7.62, 3.368], [1.905, 7.62, 3.368], [-1.905, 3.81, 3.368], [0.0, 3.81, 4.714], [0.0, 7.62, 4.714], [-3.81, 3.81, 4.714], [-3.81, 7.62, 4.714], [0.0, 0.0, 4.714], [-0.024, 5.704, 6.025], [-0.021, 9.547, 6.071], [-3.788, 5.696, 6.069], [-3.786, 9.528, 6.031], [0.005, 1.908, 6.028], [1.9, 5.681, 7.311], [-1.89, 2.033, 7.405], [-5.722, 5.578, 7.409], [-1.927, 9.66, 7.484], [-1.879, 5.617, 7.471], [1.816, 7.62, 8.583], [-5.583, 7.577, 8.648], [-1.908, 7.636, 8.708], [-1.879, 3.802, 8.89], [-5.758, 3.846, 8.903], [0.121, 3.623, 9.882], [-0.003, 7.821, 9.961], [3.669, 7.506, 9.972], [-3.743, 7.472, 10.098], [-4.09, 9.419, 11.383], [-1.223, 1.395, 11.499], [0.119, 6.311, 11.732], [-3.226, 5.718, 11.694], [-0.661, 9.58, 11.688], [1.154, 3.248, 12.022], [0.965, 8.157, 13.278], [1.859, 5.362, 13.341], [-3.487, 3.384, 13.431], [-1.658, 6.845, 13.432], [-2.588, 9.84, 13.329], [-4.647, 6.258, 13.578], [0.001, 1.589, 13.543], [-0.78, 4.277, 13.865], [-5.565, 4.236, 14.853], [3.019, 7.127, 14.872], [-3.618, 8.143, 14.934], [-1.757, 2.378, 15.236], [-0.764, 9.019, 15.159], [0.182, 6.209, 15.264], [-2.707, 5.264, 15.313], [1.169, 3.34, 15.378], [-3.821, 3.368, 16.864], [1.206, 8.061, 16.808], [0.249, 1.253, 16.936], [-2.767, 10.07, 16.803], [-1.837, 7.258, 16.868], [-0.73, 4.26, 16.879], [2.252, 5.292, 16.933], [-4.647, 6.204, 16.968], [-2.666, 5.232, 18.412], [-1.752, 2.382, 18.378], [1.112, 3.34, 18.682], [-5.542, 4.315, 18.751], [-0.772, 9.049, 18.397], [0.165, 6.21, 18.386], [3.051, 7.135, 18.762], [-3.656, 8.079, 18.725], [-3.49, 3.252, 20.319], [0.994, 8.166, 20.296], [0.005, 1.534, 20.321], [-2.534, 9.923, 20.299], [-1.571, 7.079, 20.32], [-0.927, 4.36, 20.315], [1.89, 5.306, 20.311], [-4.414, 6.112, 20.328], [-2.659, 5.232, 22.277], [-1.743, 2.387, 22.29], [1.117, 3.342, 21.966], [-5.545, 4.293, 21.853], [-0.756, 9.038, 22.248], [0.16, 6.202, 22.29], [3.033, 7.141, 21.826], [-3.639, 8.098, 21.86], [-3.814, 3.389, 23.773], [1.218, 8.045, 23.794], [0.276, 1.269, 23.713], [-2.792, 10.066, 23.716], [-1.884, 7.263, 23.776], [-0.728, 4.265, 23.776], [2.262, 5.251, 23.705], [-4.651, 6.216, 23.686]]}}, {"contact_face": "(111)", "contact_strains_percent": [3.6, -2.8], "area_angstrom2": 87.1, "formula": "Ru39S55Ta36Zn48", "electron_barrier_eV": 0.89, "hole_barrier_eV": 2.47, "interface_energy_J_per_m2": 0.75, "rough_electron_barriers_at_the_semiconductors_upper_and_lower_faces_from_the_field_in_its_middle_eV": null, "k_mesh": [4, 2, 1], "largest_force_eV_per_angstrom": 0.091, "relaxation_settled": true, "thickest_mixed_layer_angstrom": 0.1, "contact_atoms": 75, "contact_atoms_over_3.6_angstrom_from_the_semiconductors": 49, "structure_from_the_learned_potential": {"lattice_angstrom": [[-7.62, 0.0, 0.0], [-3.81, -11.43, 0.0], [0.323, 2.315, 37.23]], "species": ["Ta", "Ta", "Ta", "Ta", "Ta", "Ru", "Ru", "Ru", "Ru", "Ru", "Ta", "Ta", "Ta", "Ta", "Ta", "Ru", "Ru", "Ru", "Ru", "Ru", "Ta", "S", "S", "S", "S", "S", "S", "Zn", "Zn", "Zn", "Zn", "Zn", "Zn", "S", "S", "S", "S", "S", "S", "Zn", "Zn", "Zn", "Zn", "Zn", "Zn", "S", "S", "S", "S", "S", "S", "Zn", "Zn", "Zn", "Zn", "Zn", "Zn", "S", "S", "S", "S", "S", "S", "Zn", "Zn", "Zn", "Zn", "Zn", "Zn", "S", "S", "S", "S", "S", "S", "Zn", "Zn", "Zn", "Zn", "Zn", "Zn", "S", "S", "S", "S", "S", "S", "Zn", "Zn", "Zn", "Zn", "Zn", "Zn", "S", "S", "S", "S", "S", "S", "Zn", "Zn", "Zn", "Zn", "Zn", "Zn", "S", "S", "S", "S", "S", "S", "Zn", "Zn", "Zn", "Zn", "Zn", "Zn", "S", "S", "S", "S", "S", "S", "Ru", "Ru", "Ru", "Ru", "S", "Ta", "Ta", "Ta", "Ta", "Ta", "Ru", "Ru", "Ru", "Ru", "Ru", "Ta", "Ta", "Ta", "Ta", "Ta", "Ru", "Ru", "Ru", "Ru", "Ru", "Ta", "Ta", "Ta", "Ta", "Ta", "Ru", "Ru", "Ru", "Ru", "Ru", "Ta", "Ta", "Ta", "Ta", "Ta", "Ru", "Ru", "Ru", "Ru", "Ru", "Ta", "Ta", "Ta", "Ta", "Ta", "Ru", "Ru", "Ru", "Ru", "Ru"], "cartesian_positions_angstrom": [[-4.366, -5.645, -14.679], [-4.398, -10.27, -14.306], [-8.295, -7.942, -14.427], [-4.398, -1.17, -14.218], [-8.171, -3.436, -14.337], [-9.517, -5.688, -13.7], [-5.632, -3.478, -13.721], [-9.47, -10.203, -13.536], [-1.803, -1.152, -13.46], [-5.728, -7.938, -13.627], [-6.912, -5.655, -12.651], [-6.923, -10.22, -12.432], [-6.93, -1.148, -12.374], [-3.201, -7.959, -12.501], [-3.17, -3.441, -12.386], [-4.428, -5.75, -12.139], [-4.38, -10.439, -11.893], [-4.411, -0.852, -11.828], [-8.297, -3.589, -11.854], [-8.202, -7.832, -11.92], [-5.625, -7.54, -10.598], [-7.561, -2.024, -10.167], [-7.772, -5.833, -10.268], [-3.682, -2.312, -10.158], [-3.63, -9.05, -10.179], [-7.492, -9.395, -10.156], [-4.116, -5.689, -9.827], [-5.612, -1.974, -8.886], [-1.841, -1.95, -8.825], [-9.406, -9.462, -8.743], [-2.058, -5.759, -8.793], [-5.574, -9.617, -8.696], [-6.016, -5.544, -8.55], [-5.754, -7.628, -7.423], [-5.664, -0.015, -7.538], [-1.842, -0.056, -7.44], [-1.91, -3.841, -7.446], [-9.512, -7.604, -7.388], [-5.785, -3.701, -7.297], [-7.642, -7.625, -6.016], [-7.704, -3.802, -6.01], [-3.813, -7.614, -6.046], [-3.8, -3.814, -6.056], [-3.803, -0.003, -6.075], [0.086, -0.01, -6.069], [-7.62, -5.715, -4.714], [-7.62, -1.905, -4.714], [-3.81, -5.715, -4.714], [-3.81, -1.905, -4.714], [-7.62, -9.525, -4.714], [-3.81, -9.525, -4.714], [-5.715, -9.525, -3.368], [-5.715, -5.715, -3.368], [-9.525, -9.525, -3.368], [-1.905, -5.715, -3.368], [-1.905, -1.905, -3.368], [-5.715, -1.905, -3.368], [-5.715, -7.62, -2.021], [-5.715, -3.81, -2.021], [-9.525, -7.62, -2.021], [-1.905, -3.81, -2.021], [-1.905, 0.0, -2.021], [-5.715, 0.0, -2.021], [0.0, 0.0, -0.674], [-3.81, -7.62, -0.674], [-3.81, 0.0, -0.674], [-7.62, -7.62, -0.674], [-7.62, -3.81, -0.674], [-3.81, -3.81, -0.674], [-3.81, -9.525, 0.674], [-3.81, -5.715, 0.674], [-7.62, -9.525, 0.674], [-7.62, -5.715, 0.674], [-7.62, -1.905, 0.674], [-3.81, -1.905, 0.674], [-5.715, -1.905, 2.021], [-9.525, -9.525, 2.021], [-1.905, -1.905, 2.021], [-5.715, -9.525, 2.021], [-5.715, -5.715, 2.021], [-1.905, -5.715, 2.021], [-5.715, 0.0, 3.368], [-9.525, -7.62, 3.368], [-1.905, 0.0, 3.368], [-5.715, -7.62, 3.368], [-5.715, -3.81, 3.368], [-1.905, -3.81, 3.368], [-3.81, -3.81, 4.714], [-3.81, 0.0, 4.714], [-7.62, -3.81, 4.714], [0.0, 0.0, 4.714], [-3.81, -7.62, 4.714], [-7.62, -7.62, 4.714], [-3.792, -1.9, 6.062], [-7.628, -9.53, 6.064], [-7.636, -1.903, 6.083], [-3.818, -9.518, 6.066], [-3.791, -5.719, 6.064], [-7.637, -5.717, 6.084], [-5.7, -1.878, 7.381], [-5.701, -5.746, 7.382], [-5.726, -9.556, 7.402], [-9.533, -9.495, 7.402], [-1.919, -1.92, 7.447], [-1.919, -5.706, 7.452], [-5.665, -3.812, 8.686], [-9.534, -11.399, 8.746], [-5.725, -7.651, 8.748], [-1.883, -0.002, 8.812], [-9.497, -7.623, 8.82], [-1.928, -3.81, 8.845], [-7.625, -11.276, 10.077], [-3.817, -7.793, 10.076], [-7.523, -3.801, 10.017], [-3.87, -3.808, 10.174], [-7.564, -7.485, 10.158], [-7.569, -0.137, 10.144], [-4.064, -5.923, 11.342], [-4.097, -1.706, 11.353], [-7.636, -9.356, 11.555], [-3.845, -9.714, 11.554], [-7.671, -2.067, 11.559], [-7.653, -5.538, 11.566], [-9.482, -8.496, 13.082], [-5.67, -10.561, 13.124], [-5.849, -1.43, 13.026], [-5.818, -6.187, 13.01], [-2.776, -3.814, 13.085], [-7.115, -3.79, 13.394], [-3.044, -1.397, 13.562], [-3.039, -6.226, 13.559], [-6.879, -8.358, 13.691], [-10.722, -10.692, 13.707], [-4.686, -3.783, 14.565], [-8.143, -10.766, 14.793], [-4.327, -8.302, 14.756], [-0.592, -1.396, 14.846], [-8.161, -6.203, 14.784], [-1.772, -3.805, 15.249], [-9.361, -8.449, 15.574], [-5.638, -10.661, 15.671], [-5.695, -1.518, 15.507], [-5.603, -6.03, 15.463], [-10.661, -10.609, 16.499], [-6.815, -8.374, 16.485], [-3.064, -6.094, 16.39], [-6.999, -3.782, 16.357], [-3.175, -1.685, 16.264], [-4.357, -3.771, 17.202], [-8.354, -1.425, 17.527], [-7.979, -10.781, 17.57], [-4.235, -8.269, 17.399], [-8.131, -6.028, 17.319], [-5.678, -1.578, 18.121], [-5.371, -10.337, 18.493], [-9.282, -8.242, 18.318], [-5.582, -5.977, 18.212], [-1.877, -3.847, 18.013], [-2.97, -5.914, 19.15], [-6.968, -3.583, 19.117], [-2.959, -1.322, 19.178], [-10.368, -10.474, 19.219], [-6.732, -8.143, 19.217], [-4.344, -3.734, 19.827], [-7.86, -1.047, 20.23], [-7.834, -10.212, 20.314], [-4.137, -8.066, 20.147], [-8.042, -5.826, 20.052], [-9.196, -8.039, 21.057], [-5.479, -5.778, 20.952], [-1.707, -3.289, 20.756], [-5.207, -1.174, 20.803], [-5.319, -10.289, 21.112], [-2.877, -5.704, 21.882], [-6.672, -3.421, 21.807], [-2.717, -0.969, 22.075], [-10.392, -10.242, 22.023], [-6.621, -7.984, 22.014]]}, "structure_relaxed_in_r2scan": {"lattice_angstrom": [[-7.62, 0.0, 0.0], [-3.81, -11.43, 0.0], [0.199, 2.258, 37.173]], "species": ["Ta", "Ta", "Ta", "Ta", "Ta", "Ru", "Ru", "Ru", "Ru", "Ru", "Ta", "Ta", "Ta", "Ta", "Ta", "Ru", "Ru", "Ru", "Ru", "Ru", "Ta", "S", "S", "S", "S", "S", "S", "Zn", "Zn", "Zn", "Zn", "Zn", "Zn", "S", "S", "S", "S", "S", "S", "Zn", "Zn", "Zn", "Zn", "Zn", "Zn", "S", "S", "S", "S", "S", "S", "Zn", "Zn", "Zn", "Zn", "Zn", "Zn", "S", "S", "S", "S", "S", "S", "Zn", "Zn", "Zn", "Zn", "Zn", "Zn", "S", "S", "S", "S", "S", "S", "Zn", "Zn", "Zn", "Zn", "Zn", "Zn", "S", "S", "S", "S", "S", "S", "Zn", "Zn", "Zn", "Zn", "Zn", "Zn", "S", "S", "S", "S", "S", "S", "Zn", "Zn", "Zn", "Zn", "Zn", "Zn", "S", "S", "S", "S", "S", "S", "Zn", "Zn", "Zn", "Zn", "Zn", "Zn", "S", "S", "S", "S", "S", "S", "Ru", "Ru", "Ru", "Ru", "S", "Ta", "Ta", "Ta", "Ta", "Ta", "Ru", "Ru", "Ru", "Ru", "Ru", "Ta", "Ta", "Ta", "Ta", "Ta", "Ru", "Ru", "Ru", "Ru", "Ru", "Ta", "Ta", "Ta", "Ta", "Ta", "Ru", "Ru", "Ru", "Ru", "Ru", "Ta", "Ta", "Ta", "Ta", "Ta", "Ru", "Ru", "Ru", "Ru", "Ru", "Ta", "Ta", "Ta", "Ta", "Ta", "Ru", "Ru", "Ru", "Ru", "Ru"], "cartesian_positions_angstrom": [[-4.234, -5.614, -14.737], [-4.305, -10.242, -14.358], [-8.175, -7.917, -14.433], [-4.31, -1.147, -14.192], [-8.062, -3.374, -14.316], [-9.416, -5.682, -13.678], [-5.499, -3.498, -13.75], [-9.386, -10.162, -13.571], [-1.704, -1.051, -13.549], [-5.606, -7.921, -13.623], [-6.838, -5.621, -12.705], [-6.88, -10.166, -12.446], [-6.896, -1.108, -12.326], [-3.075, -7.946, -12.527], [-3.124, -3.39, -12.408], [-4.347, -5.771, -12.163], [-4.342, -10.358, -11.941], [-4.427, -0.758, -11.816], [-8.325, -3.647, -11.834], [-8.175, -7.77, -11.9], [-5.531, -7.614, -10.748], [-7.615, -2.061, -10.184], [-7.7, -5.806, -10.269], [-3.739, -2.306, -10.178], [-3.65, -9.09, -10.111], [-7.472, -9.368, -10.147], [-4.054, -5.764, -9.855], [-5.672, -1.966, -8.933], [-1.894, -1.935, -8.853], [-9.381, -9.464, -8.747], [-1.998, -5.777, -8.804], [-5.585, -9.586, -8.671], [-5.957, -5.569, -8.592], [-5.746, -7.611, -7.364], [-5.671, -0.023, -7.531], [-1.865, -0.054, -7.439], [-1.915, -3.839, -7.448], [-9.497, -7.61, -7.366], [-5.782, -3.711, -7.326], [-7.626, -7.622, -6.014], [-7.697, -3.803, -6.038], [-3.808, -7.612, -6.054], [-3.806, -3.816, -6.078], [-3.812, -0.005, -6.087], [0.072, -0.01, -6.089], [-7.62, -5.715, -4.714], [-7.62, -1.905, -4.714], [-3.81, -5.715, -4.714], [-3.81, -1.905, -4.714], [-7.62, -9.525, -4.714], [-3.81, -9.525, -4.714], [-5.715, -9.525, -3.368], [-5.715, -5.715, -3.368], [-9.525, -9.525, -3.368], [-1.905, -5.715, -3.368], [-1.905, -1.905, -3.368], [-5.715, -1.905, -3.368], [-5.715, -7.62, -2.021], [-5.715, -3.81, -2.021], [-9.525, -7.62, -2.021], [-1.905, -3.81, -2.021], [-1.905, 0.0, -2.021], [-5.715, 0.0, -2.021], [0.0, 0.0, -0.674], [-3.81, -7.62, -0.674], [-3.81, 0.0, -0.674], [-7.62, -7.62, -0.674], [-7.62, -3.81, -0.674], [-3.81, -3.81, -0.674], [-3.81, -9.525, 0.674], [-3.81, -5.715, 0.674], [-7.62, -9.525, 0.674], [-7.62, -5.715, 0.674], [-7.62, -1.905, 0.674], [-3.81, -1.905, 0.674], [-5.715, -1.905, 2.021], [-9.525, -9.525, 2.021], [-1.905, -1.905, 2.021], [-5.715, -9.525, 2.021], [-5.715, -5.715, 2.021], [-1.905, -5.715, 2.021], [-5.715, 0.0, 3.368], [-9.525, -7.62, 3.368], [-1.905, 0.0, 3.368], [-5.715, -7.62, 3.368], [-5.715, -3.81, 3.368], [-1.905, -3.81, 3.368], [-3.81, -3.81, 4.714], [-3.81, 0.0, 4.714], [-7.62, -3.81, 4.714], [0.0, 0.0, 4.714], [-3.81, -7.62, 4.714], [-7.62, -7.62, 4.714], [-3.791, -1.901, 6.054], [-7.621, -9.532, 6.052], [-7.639, -1.902, 6.072], [-3.811, -9.517, 6.053], [-3.792, -5.718, 6.053], [-7.642, -5.716, 6.071], [-5.703, -1.877, 7.379], [-5.705, -5.736, 7.374], [-5.718, -9.564, 7.398], [-9.526, -9.486, 7.398], [-1.92, -1.912, 7.459], [-1.924, -5.704, 7.46], [-5.694, -3.809, 8.675], [-9.524, -11.395, 8.719], [-5.719, -7.648, 8.712], [-1.857, 0.004, 8.806], [-9.48, -7.623, 8.803], [-1.945, -3.807, 8.83], [-7.611, -11.258, 10.071], [-3.812, -7.797, 10.061], [-7.545, -3.807, 10.033], [-3.894, -3.805, 10.175], [-7.529, -7.466, 10.168], [-7.525, -0.144, 10.177], [-4.083, -5.915, 11.3], [-4.126, -1.704, 11.309], [-7.641, -9.341, 11.528], [-3.85, -9.697, 11.532], [-7.698, -2.08, 11.578], [-7.674, -5.535, 11.583], [-9.491, -8.489, 13.023], [-5.688, -10.573, 13.061], [-5.866, -1.312, 12.965], [-5.811, -6.262, 12.955], [-2.806, -3.811, 13.088], [-7.08, -3.79, 13.491], [-3.021, -1.358, 13.506], [-2.977, -6.264, 13.496], [-6.833, -8.384, 13.713], [-10.736, -10.662, 13.741], [-4.701, -3.77, 14.509], [-8.081, -10.725, 14.748], [-4.27, -8.3, 14.726], [-0.569, -1.44, 14.763], [-8.112, -6.152, 14.716], [-1.795, -3.813, 15.278], [-9.317, -8.447, 15.539], [-5.628, -10.702, 15.712], [-5.656, -1.505, 15.44], [-5.524, -6.027, 15.4], [-10.622, -10.582, 16.454], [-6.778, -8.348, 16.459], [-2.989, -6.127, 16.372], [-6.972, -3.809, 16.332], [-3.148, -1.678, 16.224], [-4.337, -3.769, 17.166], [-8.311, -1.442, 17.476], [-7.987, -10.77, 17.515], [-4.202, -8.291, 17.345], [-8.058, -6.038, 17.262], [-5.625, -1.563, 18.051], [-5.363, -10.362, 18.41], [-9.264, -8.247, 18.264], [-5.526, -6.007, 18.148], [-1.824, -3.855, 17.997], [-2.935, -5.918, 19.09], [-6.951, -3.558, 19.074], [-2.937, -1.338, 19.125], [-10.358, -10.525, 19.162], [-6.724, -8.182, 19.168], [-4.321, -3.744, 19.785], [-7.859, -1.095, 20.192], [-7.851, -10.243, 20.252], [-4.14, -8.075, 20.081], [-8.01, -5.881, 20.003], [-9.211, -8.077, 21.012], [-5.474, -5.791, 20.881], [-1.67, -3.321, 20.732], [-5.209, -1.21, 20.736], [-5.338, -10.334, 21.033], [-2.892, -5.752, 21.804], [-6.696, -3.488, 21.769], [-2.714, -1.007, 21.996], [-10.395, -10.266, 21.936], [-6.646, -7.985, 21.924]]}}, {"contact_face": "(101)", "contact_strains_percent": [5.7, -1.1], "area_angstrom2": 87.1, "formula": "Ru36S55Ta35Zn47", "electron_barrier_eV": 1.26, "hole_barrier_eV": 2.09, "interface_energy_J_per_m2": 0.51, "rough_electron_barriers_at_the_semiconductors_upper_and_lower_faces_from_the_field_in_its_middle_eV": null, "k_mesh": [4, 2, 1], "largest_force_eV_per_angstrom": 0.076, "relaxation_settled": true, "thickest_mixed_layer_angstrom": 0.3, "contact_atoms": 71, "contact_atoms_over_3.6_angstrom_from_the_semiconductors": 44, "structure_from_the_learned_potential": {"lattice_angstrom": [[7.62, -0.0, 0.0], [-0.0, 11.43, 0.0], [1.926, -0.905, 37.199]], "species": ["Ta", "Ta", "Ta", "Ta", "Ta", "Ta", "Ru", "Ru", "Ru", "Ru", "Ru", "Ru", "Ru", "Ru", "Ru", "Ru", "Ru", "Ru", "Ta", "Ta", "Ta", "Ta", "Ta", "Ta", "S", "S", "S", "S", "S", "S", "Zn", "Zn", "Zn", "Zn", "Zn", "Zn", "S", "S", "S", "S", "S", "S", "Zn", "Zn", "Zn", "Zn", "Zn", "Zn", "S", "S", "S", "S", "S", "S", "Zn", "Zn", "Zn", "Zn", "Zn", "Zn", "S", "S", "S", "S", "S", "S", "Zn", "Zn", "Zn", "Zn", "Zn", "Zn", "S", "S", "S", "S", "S", "S", "Zn", "Zn", "Zn", "Zn", "Zn", "Zn", "S", "S", "S", "S", "S", "S", "Zn", "Zn", "Zn", "Zn", "Zn", "Zn", "S", "S", "S", "S", "S", "S", "Zn", "Zn", "Zn", "Zn", "Zn", "Zn", "S", "S", "S", "S", "S", "S", "Zn", "Zn", "Zn", "Zn", "S", "S", "S", "S", "S", "S", "S", "Ta", "Ta", "Ta", "Ta", "Ta", "Zn", "Ru", "Ru", "Ru", "Ru", "Ru", "Ru", "Ta", "Ru", "Ru", "Ru", "Ta", "Ta", "Ru", "Ru", "Ta", "Ru", "Ta", "Ta", "Ru", "Ru", "Ru", "Ru", "Ru", "Ru", "Ta", "Ta", "Ta", "Ta", "Ta", "Ta", "Ru", "Ru", "Ru", "Ru", "Ru", "Ru", "Ta", "Ta", "Ta", "Ta", "Ta", "Ta"], "cartesian_positions_angstrom": [[5.715, 7.625, -14.651], [3.192, 3.802, -14.618], [0.624, 0.023, -14.617], [0.642, 5.71, -14.591], [3.174, 9.543, -14.59], [5.719, 1.911, -14.61], [0.648, 8.623, -14.689], [3.163, 6.638, -14.689], [0.638, 2.846, -14.656], [3.176, 0.981, -14.657], [5.727, 4.76, -14.633], [5.706, 10.494, -14.632], [7.052, 6.832, -12.674], [4.384, 8.424, -12.67], [1.876, 4.634, -12.623], [1.94, 10.619, -12.624], [4.46, 2.861, -12.617], [6.975, 0.962, -12.617], [4.497, 5.699, -12.329], [6.949, 9.537, -12.328], [1.913, 7.622, -12.327], [7.042, 3.763, -12.258], [4.399, 0.048, -12.259], [1.912, 1.908, -12.279], [2.608, 5.875, -10.713], [6.405, 5.603, -10.714], [5.043, 9.65, -10.71], [1.215, 9.373, -10.713], [7.566, 2.055, -10.43], [3.867, 1.759, -10.431], [1.902, 1.905, -9.036], [5.715, 1.913, -8.957], [1.825, 9.567, -8.587], [1.987, 5.678, -8.591], [5.591, 9.548, -8.567], [5.825, 5.702, -8.579], [1.924, 0.096, -7.476], [1.887, 3.719, -7.479], [5.748, 0.077, -7.444], [5.681, 3.746, -7.446], [5.715, 7.622, -7.366], [1.906, 7.621, -7.378], [3.824, 11.446, -6.044], [3.782, 3.796, -6.038], [3.798, 7.618, -5.975], [7.646, 11.442, -6.038], [7.604, 3.793, -6.046], [7.632, 7.62, -5.975], [3.81, 1.905, -4.714], [3.81, 5.715, -4.714], [3.81, 9.525, -4.714], [7.62, 1.905, -4.714], [7.62, 5.715, -4.714], [7.62, 9.525, -4.714], [5.715, 9.525, -3.368], [5.715, 1.905, -3.368], [5.715, 5.715, -3.368], [1.905, 9.525, -3.368], [1.905, 1.905, -3.368], [1.905, 5.715, -3.368], [5.715, 11.43, -2.021], [5.715, 3.81, -2.021], [5.715, 7.62, -2.021], [1.905, 11.43, -2.021], [1.905, 3.81, -2.021], [1.905, 7.62, -2.021], [-0.0, 7.62, -0.674], [-0.0, 11.43, -0.674], [-0.0, 3.81, -0.674], [3.81, 7.62, -0.674], [3.81, 11.43, -0.674], [3.81, 3.81, -0.674], [-0.0, 9.525, 0.674], [-0.0, 1.905, 0.674], [-0.0, 5.715, 0.674], [3.81, 9.525, 0.674], [3.81, 1.905, 0.674], [3.81, 5.715, 0.674], [1.905, 5.715, 2.021], [1.905, 9.525, 2.021], [1.905, 1.905, 2.021], [5.715, 5.715, 2.021], [5.715, 9.525, 2.021], [5.715, 1.905, 2.021], [1.905, 7.62, 3.368], [1.905, 11.43, 3.368], [1.905, 3.81, 3.368], [5.715, 7.62, 3.368], [5.715, 11.43, 3.368], [5.715, 3.81, 3.368], [3.81, 3.81, 4.714], [3.81, 7.62, 4.714], [3.81, 11.43, 4.714], [0.0, 3.81, 4.714], [0.0, 7.62, 4.714], [0.0, 11.43, 4.714], [3.793, 5.716, 6.064], [3.771, 9.522, 6.032], [3.87, 1.91, 6.069], [-0.042, 5.714, 6.075], [-0.02, 9.514, 6.032], [0.037, 1.916, 6.057], [5.68, 9.651, 7.341], [1.869, 9.658, 7.378], [1.876, 5.561, 7.392], [5.671, 5.556, 7.453], [1.952, 1.917, 7.436], [5.782, 1.933, 7.486], [5.514, 7.634, 8.678], [1.774, 7.622, 8.704], [5.946, -0.012, 8.761], [1.836, 0.019, 8.781], [2.136, 3.792, 8.82], [5.678, 3.797, 8.938], [3.902, 11.227, 9.544], [7.45, 7.975, 9.753], [0.126, 3.981, 9.688], [3.628, 7.779, 10.029], [3.716, 9.704, 11.377], [0.557, 5.033, 11.939], [7.038, 8.439, 11.952], [1.697, 0.779, 11.974], [5.881, 0.996, 12.024], [3.523, 3.224, 12.078], [3.757, 6.576, 12.066], [4.966, 8.603, 13.339], [2.56, 4.854, 13.45], [2.539, 10.46, 13.433], [7.565, 1.05, 13.571], [7.578, 6.716, 13.603], [5.203, 2.964, 13.721], [2.534, 1.968, 13.854], [5.008, 11.2, 13.879], [0.134, 9.625, 13.934], [0.027, 3.838, 13.983], [2.561, 7.593, 14.02], [5.11, 5.943, 14.048], [3.863, 0.986, 15.762], [3.79, 3.882, 15.942], [1.246, 5.768, 15.98], [1.31, 0.078, 15.943], [6.341, 10.517, 15.844], [1.32, 2.919, 15.87], [3.783, 9.515, 15.961], [6.352, 7.701, 15.994], [6.356, 4.802, 15.908], [6.39, 1.968, 15.983], [1.252, 8.626, 15.913], [3.811, 6.716, 16.0], [7.632, 9.612, 18.143], [7.639, 3.852, 18.165], [5.094, 11.485, 18.104], [2.543, 7.686, 18.181], [5.098, 5.748, 18.18], [2.568, 1.928, 18.111], [5.102, 8.635, 18.159], [5.085, 2.895, 18.127], [2.569, 10.54, 18.126], [7.627, 6.721, 18.158], [2.55, 4.795, 18.154], [7.637, 1.008, 18.126], [6.364, 7.694, 20.356], [6.369, 1.951, 20.33], [3.826, 9.586, 20.339], [1.292, 5.764, 20.36], [3.834, 3.859, 20.34], [1.287, 0.06, 20.335], [3.832, 6.719, 20.35], [3.835, 1.005, 20.326], [1.273, 8.643, 20.344], [6.39, 4.8, 20.346], [1.305, 2.902, 20.337], [6.361, 10.542, 20.336]]}, "structure_relaxed_in_r2scan": {"lattice_angstrom": [[7.62, 0.0, 0.0], [0.0, 11.43, 0.0], [1.646, -0.765, 37.05]], "species": ["Ta", "Ta", "Ta", "Ta", "Ta", "Ta", "Ru", "Ru", "Ru", "Ru", "Ru", "Ru", "Ru", "Ru", "Ru", "Ru", "Ru", "Ru", "Ta", "Ta", "Ta", "Ta", "Ta", "Ta", "S", "S", "S", "S", "S", "S", "Zn", "Zn", "Zn", "Zn", "Zn", "Zn", "S", "S", "S", "S", "S", "S", "Zn", "Zn", "Zn", "Zn", "Zn", "Zn", "S", "S", "S", "S", "S", "S", "Zn", "Zn", "Zn", "Zn", "Zn", "Zn", "S", "S", "S", "S", "S", "S", "Zn", "Zn", "Zn", "Zn", "Zn", "Zn", "S", "S", "S", "S", "S", "S", "Zn", "Zn", "Zn", "Zn", "Zn", "Zn", "S", "S", "S", "S", "S", "S", "Zn", "Zn", "Zn", "Zn", "Zn", "Zn", "S", "S", "S", "S", "S", "S", "Zn", "Zn", "Zn", "Zn", "Zn", "Zn", "S", "S", "S", "S", "S", "S", "Zn", "Zn", "Zn", "Zn", "S", "S", "S", "S", "S", "S", "S", "Ta", "Ta", "Ta", "Ta", "Ta", "Zn", "Ru", "Ru", "Ru", "Ru", "Ru", "Ru", "Ta", "Ru", "Ru", "Ru", "Ta", "Ta", "Ru", "Ru", "Ta", "Ru", "Ta", "Ta", "Ru", "Ru", "Ru", "Ru", "Ru", "Ru", "Ta", "Ta", "Ta", "Ta", "Ta", "Ta", "Ru", "Ru", "Ru", "Ru", "Ru", "Ru", "Ta", "Ta", "Ta", "Ta", "Ta", "Ta"], "cartesian_positions_angstrom": [[5.959, 7.648, -14.528], [3.477, 3.819, -14.53], [0.904, 0.022, -14.49], [0.941, 5.772, -14.742], [3.407, 9.5, -14.494], [6.015, 1.948, -14.507], [0.919, 8.645, -14.595], [3.455, 6.626, -14.618], [0.932, 2.828, -14.578], [3.458, 0.988, -14.559], [6.014, 4.756, -14.573], [5.973, 10.536, -14.538], [7.388, 6.79, -12.625], [4.607, 8.395, -12.557], [2.078, 4.641, -12.583], [2.275, 10.696, -12.518], [4.796, 2.998, -12.505], [7.158, 0.857, -12.504], [4.739, 5.714, -12.235], [7.288, 9.525, -12.261], [2.174, 7.597, -12.221], [7.278, 3.836, -12.189], [4.708, 0.03, -12.161], [2.155, 1.959, -12.201], [2.821, 5.808, -10.639], [6.687, 5.672, -10.642], [5.423, 9.61, -10.718], [1.516, 9.4, -10.664], [7.737, 2.049, -10.456], [4.097, 1.822, -10.442], [2.047, 1.859, -8.993], [5.899, 1.867, -8.862], [2.557, 9.566, -8.549], [2.069, 5.706, -8.512], [4.867, 9.544, -8.445], [5.945, 5.752, -8.521], [1.876, 0.129, -7.461], [1.936, 3.715, -7.489], [5.769, 0.061, -7.444], [5.741, 3.762, -7.466], [5.698, 7.624, -7.351], [1.811, 7.603, -7.37], [3.808, 11.459, -6.119], [3.826, 3.795, -6.038], [3.749, 7.616, -6.038], [7.632, 11.442, -6.077], [7.647, 3.792, -6.043], [7.578, 7.622, -6.0], [3.81, 1.905, -4.714], [3.81, 5.715, -4.714], [3.81, 9.525, -4.714], [7.62, 1.905, -4.714], [7.62, 5.715, -4.714], [7.62, 9.525, -4.714], [5.715, 9.525, -3.368], [5.715, 1.905, -3.368], [5.715, 5.715, -3.368], [1.905, 9.525, -3.368], [1.905, 1.905, -3.368], [1.905, 5.715, -3.368], [5.715, 11.43, -2.021], [5.715, 3.81, -2.021], [5.715, 7.62, -2.021], [1.905, 11.43, -2.021], [1.905, 3.81, -2.021], [1.905, 7.62, -2.021], [0.0, 7.62, -0.674], [0.0, 11.43, -0.674], [0.0, 3.81, -0.674], [3.81, 7.62, -0.674], [3.81, 11.43, -0.674], [3.81, 3.81, -0.674], [0.0, 9.525, 0.674], [0.0, 1.905, 0.674], [0.0, 5.715, 0.674], [3.81, 9.525, 0.674], [3.81, 1.905, 0.674], [3.81, 5.715, 0.674], [1.905, 5.715, 2.021], [1.905, 9.525, 2.021], [1.905, 1.905, 2.021], [5.715, 5.715, 2.021], [5.715, 9.525, 2.021], [5.715, 1.905, 2.021], [1.905, 7.62, 3.368], [1.905, 11.43, 3.368], [1.905, 3.81, 3.368], [5.715, 7.62, 3.368], [5.715, 11.43, 3.368], [5.715, 3.81, 3.368], [3.81, 3.81, 4.714], [3.81, 7.62, 4.714], [3.81, 11.43, 4.714], [0.0, 3.81, 4.714], [0.0, 7.62, 4.714], [0.0, 11.43, 4.714], [3.793, 5.715, 6.059], [3.778, 9.519, 6.029], [3.866, 1.912, 6.062], [-0.042, 5.715, 6.07], [-0.016, 9.513, 6.03], [0.035, 1.916, 6.053], [5.684, 9.638, 7.344], [1.878, 9.649, 7.377], [1.876, 5.58, 7.39], [5.672, 5.564, 7.448], [1.951, 1.917, 7.437], [5.774, 1.93, 7.483], [5.52, 7.626, 8.695], [1.783, 7.624, 8.716], [5.942, -0.017, 8.746], [1.845, 0.017, 8.766], [2.129, 3.805, 8.81], [5.657, 3.801, 8.924], [3.906, 11.249, 9.571], [7.459, 7.967, 9.775], [0.109, 3.971, 9.64], [3.638, 7.772, 10.058], [3.704, 9.718, 11.395], [0.537, 5.056, 11.966], [7.023, 8.487, 11.965], [1.673, 0.834, 11.933], [5.806, 0.991, 11.973], [3.505, 3.284, 12.024], [3.708, 6.627, 12.13], [4.964, 8.627, 13.385], [2.576, 4.876, 13.47], [2.488, 10.513, 13.417], [7.52, 1.078, 13.487], [7.572, 6.75, 13.615], [5.11, 3.04, 13.713], [2.532, 2.008, 13.808], [4.942, 11.24, 13.829], [0.103, 9.715, 13.882], [-0.027, 3.732, 13.899], [2.566, 7.561, 14.059], [5.049, 6.063, 14.093], [3.824, 1.024, 15.712], [3.774, 3.896, 15.92], [1.199, 5.815, 15.957], [1.257, 0.14, 15.887], [6.283, 10.541, 15.817], [1.319, 3.018, 15.825], [3.723, 9.59, 15.935], [6.29, 7.807, 15.965], [6.361, 4.815, 15.821], [6.355, 1.961, 15.928], [1.192, 8.688, 15.879], [3.75, 6.7, 16.201], [7.559, 9.763, 18.117], [7.649, 3.776, 18.069], [5.072, 11.557, 18.09], [2.344, 7.943, 18.169], [5.222, 5.494, 18.101], [2.569, 1.977, 18.072], [5.026, 8.638, 18.147], [5.085, 2.907, 18.028], [2.536, 10.635, 18.031], [7.513, 6.787, 18.091], [2.501, 4.955, 18.272], [7.641, 1.09, 18.046], [6.32, 7.995, 20.348], [6.405, 1.988, 20.276], [3.792, 9.768, 20.303], [1.114, 6.168, 20.318], [3.993, 3.773, 20.262], [1.274, 0.179, 20.285], [3.841, 6.738, 20.093], [3.812, 1.108, 20.302], [1.258, 8.81, 20.33], [6.431, 4.925, 20.278], [1.334, 3.127, 20.242], [6.337, 10.659, 20.321]]}}], "notes_on_the_results": {"why_null": "Values of barrier_standard_error_eV, barrier_standard_error_is and rough_electron_barriers_at_the_semiconductors_upper_and_lower_faces_from_the_field_in_its_middle_eV that aren't known to be sound are left out.", "notes": ["in cells 1, 2 and 3 the two interfaces together are rich in the semiconductor's anions, as the search could choose among a face's endings and add atoms; a real contact with fewer to draw on could have another barrier", "in cell 1 the relaxation counts as settled only because its last two steps gained under 0.03 eV, so its energy could fall further", "at electron barriers under 0.21 eV the Fermi level is inside r²SCAN's own conduction band, whose electrons may hold the barrier up", "the search could add or remove atoms at the chemical potentials given, as if from a reservoir, and the interface energy includes what that gained; had the two crystals been their only source, with pure elements left over, the same cells would give 1.45 J/m², or less if those elements reacted in turn", "the learned potential has this contact's own cell up to 4% from r²SCAN's, so its choice of cells, and the strain energy that the interface energy rests on, are less sure", "the calculated gap is 0.2 to 0.4 eV narrower than the measured one"]}, "run_times": ["structure search with the learned potential PET-MAD, 6 runs (123 to 186 atoms): 506 to 1,207 s each on 16 vCPUs (AMD EPYC).", "r²SCAN relaxation in our DFT code, 3 runs (158 to 178 atoms): 727 to 1,472 s each on 16 vCPUs (Intel Xeon).", "r²SCAN single point in our DFT code (158 atoms): 2,421 s on 16 vCPUs (Intel Xeon).", "r²SCAN single point in our DFT code (178 atoms): 330 s on 16 vCPUs (Intel Xeon).", "r²SCAN relaxation of a contact's cell in our DFT code (173 atoms): 775 s on 16 vCPUs (AMD EPYC).", "r²SCAN single point of a contact's cell in our DFT code (173 atoms): 254 s on 32 vCPUs (Intel Xeon).", "r²SCAN single point of the bulk semiconductor in our DFT code (2 atoms): 4 s on 16 vCPUs (AMD EPYC).", "r²SCAN single points of the bulk references in our DFT code, 4 runs (1 to 32 atoms): 3 to 14 s each on 16 vCPUs (AMD EPYC).", "r²SCAN single points of the bulk references in our DFT code, 2 runs (2 atoms): 6 to 7 s each on 8 vCPUs (AMD EPYC, Intel Xeon)."]}